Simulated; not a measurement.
{"formula": "LiCl", "space_group": "Fm-3m", "property": "the elastic constants, and the bulk, shear and Young's moduli", "method": {"name": "small strains, starting from the crystal as relaxed in PBE+D3", "program": "our DFT code", "run_in": "PBE+D3", "as_run": ["Our DFT code strained the relaxed crystal, in PBE+D3."], "in_general": "The cell is strained slightly along each independent direction, its atoms are relaxed, and the elastic constants are read from the stresses, in the ground state's own method and magnetic order. The moduli are Hill's means for a dense polycrystal at 0 K. They say how a perfect crystal gives at first, and nothing of when it yields or breaks. Our DFT code, VASP or ABINIT gives the forces and stresses, and our own scripts fit the constants to them. Outside our DFT code they also relax the atoms, and they correct VASP's stress for its cutoff."}, "notes": ["Our DFT code strained the relaxed crystal, in PBE+D3."], "values": {"bulk_modulus_in_GPa": 37, "shear_modulus_in_GPa": 26, "Young's_modulus_in_GPa": 63}, "structure": {"cell": {"a": 5.036}, "sites": [["Li", "4a", 0, 0, 0], ["Cl", "4b", 0.5, 0.5, 0.5]], "relaxed_in": "PBE+D3", "starting_structure": "a measured one from the Crystallography Open Database"}, "notes_on_the_results": {"notes": ["Elastic constants in GPa (atoms relaxed under strains of about 1%): C₁₁ = 68.4, C₁₂ = 21.9, C₄₄ = 27.9.", "A polycrystal, by Hill's mean: bulk modulus 37.4 GPa, shear modulus 26.0 GPa, Young's modulus 63.3 GPa, Poisson's ratio 0.22."]}, "run_times": {"this_calculation": ["Our DFT code, PBE+D3 relaxation in a fixed cell for the elastic constants, 2 runs (2 atoms, 8×8×8 k-mesh, 1 step): 1 s each on 4 vCPUs (Intel Xeon)."]}}